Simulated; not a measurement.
{"formula": "VCr5Si2", "space_group": "P-4m2", "property": "relaxed structure and formation energy", "method": {"name": "r²SCAN", "program": "dft", "known_error": "On magnetic metals in our tests, it missed measured formation enthalpies by 0.08 eV per atom and volumes by 2% on average. Its competing phases and elements may have used any of our builds. Put on one zero, their energies agreed within 0.13 meV per atom in nine of ten, but about one magnetic run in fifty ended in another state."}, "notes": ["A learned potential took the relaxation's first steps, and DFT finished it. No distortion of lower symmetry was looked for, except any that an order of spins or orbitals brings, so the crystal may be unstable against one.", "The hull is built from a list of measured and predicted phases of these elements, in the same method. Most of those were relaxed by a learned potential and then loosely by DFT, which in a few left the potential's cell as it was.", "In our tests the cohesive energies of 22 transition metals missed by 0.4 eV per atom on average, and a compound carries its elements' errors in proportion.", "The states at the Fermi level are averaged over about 0.1 eV.", "A label such as Cr1 counts that element's sites, in the structure's order.", "The formation energy is relative to bcc V, antiferromagnetic bcc Cr and diamond Si.", "Our list of phases has no other structure of this formula, so none was compared.", "r²SCAN puts the magnetic metals Cr, Fe and Co too low in energy beside many of their compounds, so one that has been made can seem unstable, most of all where that element is among its competing phases. In our tests, the formation energies of CoSb, Co₂P, Zr₂Co, HfCo₂, FeGe, FeSi and Cr₃Si lay about 0.1 to 0.2 eV per atom above measured ones, but those of Pt's alloys with Cr or Fe (CrPt₃, FePt, FePt₃ and Fe₃Pt) lay about as far below."], "caution": "Some of these results are doubtful; see the notes after them.", "structure": {"cell": {"a": 4.527, "c": 4.516}, "sites": [["V", "1a", 0, 0, 0], ["Cr", "1d", 0, 0, 0.5], ["Cr", "4k", 0.2515, 0.5, 0.2487], ["Si", "2g", 0, 0.5, 0.7464]], "relaxed_in": "r²SCAN", "before_relaxation": {"source": "a calculated one from the Open Quantum Materials Database", "space_group": "P-4m2", "cell": {"a": 4.532, "c": 4.514}, "sites": [["V", "1a", 0, 0, 0], ["Cr", "1d", 0, 0, 0.5], ["Cr", "4k", 0.252, 0.5, 0.249], ["Si", "2g", 0, 0.5, 0.7472]]}}, "values": {"formation_energy_eV_per_atom": -0.244, "energy_above_hull_meV_per_atom": 10, "cohesive_energy_eV_per_atom": 4.17, "band_gap_eV": 0.0, "states_at_fermi_level_per_eV_per_atom": 0.55, "unenhanced_sommerfeld_coefficient_mJ_per_K2_per_mol_of_atoms": 1.3, "density_g_per_cm3": 6.59, "volume_Å3_per_atom": 11.57, "magnetic_order": "antiferromagnetic", "kind_of_order_is_decided_in_this_method": true, "net_moment_μB_per_formula_unit": 0.0, "dimensions_of_bonding": 3, "is_polar": false, "nearest_neighbours_Å": {"Cr–Cr": 2.25, "V–Cr": 2.26, "Cr–Si": 2.52}, "neighbours": {"V": "10 Cr (2 at 2.26 and 8 at 2.77 Å, the nearest two 180° apart) and 4 Si at 2.54 Å", "Cr1": "2 V at 2.26 Å (180° apart), 4 Si at 2.52 Å and 8 Cr at 2.78 Å", "Cr2": "8 Cr (2 at 2.25 to 2.28 and 6 at 2.75 to 2.78 Å), 4 Si (1 at 2.52, 2 at 2.53 and 1 at 2.54 Å) and 2 V at 2.77 Å", "Si": "10 Cr (4 at 2.52, 4 at 2.53 and 2 at 2.54 Å) and 2 V at 2.54 Å [icosahedron]"}, "shortest_distances_of_other_pairs_Å": {"Si–Si": 3.9}, "lowest_mixture_of_other_formulas": [{"formula": "Cr3Si", "space_group": "Pm-3n", "share_of_atoms": 0.5, "formation_energy_eV_per_atom": -0.161, "structure_is_from": "the Materials Project"}, {"formula": "VCr2Si", "space_group": "Fm-3m", "share_of_atoms": 0.5, "formation_energy_eV_per_atom": -0.346, "structure_is_by_analogy": true}], "energy_above_that_mixture_meV_per_atom": 10}, "notes_on_the_results": {"notes": ["The relaxed crystal is itself among the listed phases, one from OQMD.", "DFT often gives a metal weak moments that the real one lacks, so this one's may not be real."]}, "run_times": {"relaxation_and_ground_state": ["The learned potential PET-OMat, first guess at the structure, which DFT may not use (8 atoms): 9 s on 4 vCPUs (AMD EPYC).", "r²SCAN single point, 17 runs: from 7 s (8 atoms, 320 k-points, light settings) to 53 s (16 atoms, 160 k-points, spin-polarised, light settings) on 4 vCPUs (AMD EPYC), summing to 6.1 min.", "r²SCAN single point, 4 runs (spin-polarised): from 15 s (16 atoms, 192 k-points, light settings) to 30 s (8 atoms, 896 k-points) on 16 vCPUs (AMD EPYC), summing to 82 s.", "r²SCAN relaxation, 2 runs (8 atoms, 392 k-points, 5 steps): 17 s each on 4 vCPUs (AMD EPYC).", "r²SCAN relaxation, 5 runs (spin-polarised): from 20 s (8 atoms, 360 k-points, 8 steps) to 58 s (16 atoms, 192 k-points, 8 steps) on 16 vCPUs (AMD EPYC), summing to 3.2 min.", "r²SCAN single point, 4 runs (spin-polarised, light settings): from 42 s (8 atoms, 320 k-points) to 3.7 min (16 atoms, 196 k-points) on 4 vCPUs (AMD EPYC), summing to 6.0 min.", "r²SCAN single point with band energies (8 atoms, 896 k-points, bands at 628 k-points, spin-polarised): 44 s on 16 vCPUs (AMD EPYC).", "Together these used 2.3 vCPU-hours."]}}